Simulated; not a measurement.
{"formula": "BaCa4Rh", "space_group": "C2/c", "property": "orbital make-up of the electronic states", "method": {"name": "r²SCAN, with Löwdin's projections of the states", "program": "our DFT code", "known_error": "In our tests on 61 crystals, our DFT code and VASP agreed within 0.05 eV on a centre and 1 point on a share nine times in ten, but another choice of orbitals often changes a share by 10 to 60% of itself, and typically moves a centre by 0.1 eV, or by 0.3 for an early metal's d and 0.7 for a metal's p."}, "notes": ["Our DFT code projects the states on free atoms' orbitals, made orthogonal by Löwdin's method, and our own script averages over energy, so counts and shares are approximate.", "A shell's centre is the mean energy of the middle 80% of its filled states, over all its element's atoms, and its marks are the means around their 10% and 90% points. Its count includes its share of the bonds, so a formally empty shell has one too.", "Energies are from the Fermi level, and states are counted down to −12 eV, or −17 for Ba 5p. A shell may have gaps between its marks, so its centre is a mean and needn't be a level. Weight in a distant band can pull a mark far out, and the centre too.", "Densities of states are of both spins, and are converged to about 5%, except beside narrow peaks and in dips. Those at the Fermi level are averaged over about 0.1 eV, so beside a steep edge they take in its tail.", "The rest of the states lies in shells that aren't named, such as most elements' outer s, or in no orbital, as between the atoms. Most metals' empty p shells aren't projected on, so their neighbours' counts and shares take in part of that weight.", "The empty d shells of Ba and Ca are projected on for the shares, and not for the counts.", "The d shells of Ba and Ca are wide enough to take in part of the neighbours' states, so their weight at the Fermi level can be too high.", "These states are calculated without spin–orbit coupling, which would split Ba 5p."], "caution": "The crystal's structure or ground state is in some doubt; see the notes after the results.", "values": {"filled_shells": {"Ba 5p": {"electrons_per_atom": 6.0, "centre_eV": -14.65, "lower_mark_eV": -14.8, "upper_mark_eV": -14.5}, "Rh 4d": {"electrons_per_atom": 9.2, "centre_eV": -1.92, "lower_mark_eV": -2.1, "upper_mark_eV": -1.6}}, "states_at_the_fermi_level_per_eV_per_atom": 0.69, "mean_states_per_eV_per_atom_in_ranges_from_the_fermi_level": {"−1.5 to 0 eV": 0.65, "−0.3 to 0 eV": 0.65, "0 to 0.3 eV": 0.84, "0 to 1.5 eV": 1.05}, "shares_at_the_fermi_level_percent": {"Ca 3d": 38, "Ba 5d": 28, "Rh 4d": 3, "the rest": 31}, "states_at_the_fermi_level_per_eV_per_atom_of_its_element": {"Ba 5d": 1.16, "Ca 3d": 0.39, "Rh 4d": 0.12}}, "structure": {"cell": {"a": 17.738, "b": 6.984, "c": 7.951, "beta": 105.73}, "sites": [["Ba", "4e", 0, 0.0689, 0.25], ["Ca", "8f", 0.1063, 0.4233, 0.9534], ["Ca", "8f", 0.2094, 0.0776, 0.6675], ["Rh", "4c", 0.25, 0.25, 0]], "relaxed_in": "r²SCAN", "starting_structure": "a calculated one from the Alexandria database"}, "ground_state": {"method": "r²SCAN", "program": "our DFT code", "energy_above_hull_meV_per_atom": 41, "magnetic_order": "ferromagnetic", "kind_of_order_is_decided_in_this_method": false}, "notes_on_the_results": {"notes": ["Within 1.5 eV of the Fermi level the density of states, per eV and atom and averaged over about 0.1 eV, is highest (1.36) at the upper end of that range. Within 1.5 eV of the Fermi level it is lowest (0.52) at −1.35 eV.", "The remaining notes are on the crystal's structure and ground state.", "The magnetic order is undecided, since the lowest states are too close to rank with confidence. DFT often gives a metal weak moments that the real one lacks, so this one's may not be real."]}, "run_times": {"this_property": ["Our DFT code, r²SCAN single point with density of states, 2 runs (12 atoms, 180 k-points, 900-point k-mesh for the density of states, spin-polarised): 14 min each on 16 vCPUs (AMD EPYC).", "Of these, the runs added for the analysis of the shells (methods run: r²SCAN) used 3.9 vCPU-hours.", "Of these, the runs added for the analysis of the Fermi level (methods run: r²SCAN) used 3.7 vCPU-hours.", "A calculation may also rest on runs that weren't added for it."]}}